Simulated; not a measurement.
{"formula": "Cu4SiP8", "space_group": "I4_1/a", "property": "effective masses", "method": {"name": "r²SCAN without spin–orbit coupling or phonons, as the bare bands' conductivity masses, averaged over each edge's carriers at 300 K", "program": "The DFT code and BoltzTraP2 26.3.1", "known_error": "In our tests against HSE06 with spin–orbit coupling, r²SCAN's mean masses were 8% off for the electrons of 12 semiconductors and 13% off for the holes of nine, which were mostly too light."}, "notes": ["A carrier's mass is the harmonic mean over directions.", "The distance to the next band is the least at one k-point, among the states within 0.1 eV of the edge.", "Coordinates of k are in the reciprocal axes of the conventional cell.", "The remaining notes are on the crystal's structure and ground state.", "The gap in r²SCAN is typically 20 to 30% too narrow, by our tests."], "caution": "Some of these results are doubtful; see the notes after them.", "structure": {"origin_choice": 2, "cell": {"a": 12.182, "c": 5.7}, "sites": [["Cu", "16f", 0.0121, 0.0481, 0.6893], ["Si", "4a", 0, 0.25, 0.125], ["P", "16f", 0.0886, 0.1356, 0.3715], ["P", "16f", 0.1536, 0.4776, 0.1041]], "relaxed_in": "r²SCAN", "starting_structure": "a calculated one from the Materials Project"}, "values": {"electron_mass_mₑ": 0.44, "electron_masses_by_direction_mₑ": {"in the ab plane": 0.46, "along c": 0.4}, "electron_density_of_states_mass_mₑ": 0.75, "effective_density_of_conduction_states_at_300_K_per_cm3": 1.6e+19, "conduction_bottom_at": "near k = (0, 0, 0.4)", "distance_to_the_next_conduction_band_eV": 0.03, "hole_mass_mₑ": 0.92, "hole_masses_by_direction_mₑ": {"in the ab plane": 0.87, "along c": 1.0}, "hole_density_of_states_mass_mₑ": 4.1, "effective_density_of_valence_states_at_300_K_per_cm3": 2.1e+20, "valence_top_at": "near k = (0.69, 0.06, 0)", "distance_to_the_next_valence_band_eV": 0.0}, "ground_state": {"method": "r²SCAN", "program": "dft", "energy_above_hull_meV_per_atom": 8, "magnetic_order": "none"}, "notes_on_the_results": {"notes": ["The valence band comes within 0.02 eV of its top at a point near k = (0.17, 0.75, 0.17) too.", "HSE06 puts the valence top near k = (1, 0, 0.2), so the holes' masses may differ from these."]}, "run_times": {"this_property": ["r²SCAN single point with band energies, 6 runs (26 atoms, 24 k-points): from 10 s (bands at 28 k-points) to 39 s (bands at 320 k-points) on 16 vCPUs (AMD EPYC), summing to 3.0 min.", "r²SCAN single point with band energies (26 atoms, 24 k-points, bands at 2 k-points): 13 s on 4 vCPUs (AMD EPYC).", "BoltzTraP2, band interpolation and Boltzmann transport (26 atoms, 8 bands, 706 irreducible k-points): 20 s on 4 vCPUs (AMD EPYC).", "Together these used 49 vCPU-minutes."]}}